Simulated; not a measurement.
{"formula": "LaIn", "space_group": "Pm-3m", "property": "surface energy and work function", "of": {"face": "(1 1 0)", "termination": "LaIn, with LaIn at 2.80 Å beneath it as cut"}, "method": {"name": "r²SCAN on a slab", "program": "dft", "known_error": "In our r²SCAN tests, work functions were 0.2 eV too low on average and up to 0.7 (37 faces of 16 crystals), and five elements' mean surface energies within 21% of measurement; compounds' are untested."}, "notes": ["The surface stress is rough: in our test on one face of a metal, it went from 0.8 to 1.9 N/m with the mesh and the thickness.", "The cut breaks 18.1 La–In (3.43 Å) and 9.0 La–La (3.96 Å) bonds per nm², for the two new faces together.", "The slab is bare and stoichiometric. A learned potential (PET-OMat) chose its cut and starting positions, from which r²SCAN relaxed it. A reconstruction may have been missed, and no other thickness was tried.", "The remaining notes are on the crystal's structure and ground state.", "A real form can lie above another if it is made at high pressure or temperature. DFT can also misrank two forms, as r²SCAN puts rutile above anatase, and hcp Co above bcc."], "caution": "The crystal's structure or ground state is in some doubt; see the notes after the results.", "values": {"surface_energy_J_per_m2": 0.83, "work_function_eV": 2.97, "tensile_surface_stress_averaged_over_directions_N_per_m": 1.9, "outer_atoms_move_out_from_slab_middle_A": {"In": -0.13, "La": 0.17}}, "structure": {"cell": {"a": 3.956}, "sites": [["La", "1a", 0, 0, 0], ["In", "1b", 0.5, 0.5, 0.5]], "relaxed_in": "r²SCAN", "starting_structure": "a calculated one from the Materials Project", "slab": {"atoms": 12, "thickness_A": 16.8, "surface_cell": {"a": 3.96, "b": 5.6, "gamma": 90.0}}}, "ground_state": {"method": "r²SCAN", "program": "dft", "energy_above_hull_meV_per_atom": 19, "magnetic_order": "none"}, "notes_on_the_results": {"notes": ["The remaining notes are on the crystal's structure and ground state.", "The crystal lies 19 meV per atom above another structure of this formula, one from our own calculations in space group I4/mmm."]}, "run_times": {"this_property": ["The learned potential PET-OMat, first guess at the structure, which DFT may not use (2 atoms): 8 s on 4 vCPUs (AMD EPYC).", "The learned potential PET-OMat, screening and relaxations of candidate slabs, 3 runs (at most 112 atoms): from 22 s (1 face) to 1.8 min (8 faces) on 16 vCPUs (AMD EPYC), summing to 2.6 min.", "r²SCAN relaxation in a fixed cell, 5 runs (cell with vacuum): from 13 s (12 atoms, 70 k-points, 3 steps) to 41 s (28 atoms, 28 k-points, 4 steps) on 16 vCPUs (AMD EPYC), summing to 2.0 min.", "r²SCAN single point, 3 runs (cell with vacuum): from 19 s (12 atoms, 140 k-points) to 49 s (28 atoms, 60 k-points) on 16 vCPUs (AMD EPYC), summing to 93 s.", "r²SCAN single point, 7 runs: from 12 s (2 atoms, 3,332 k-points) to 81 s (4 atoms, 1,740 k-points) on 4 vCPUs (AMD EPYC), summing to 4.0 min.", "Together these used 1.9 vCPU-hours.", "These runs were for 5 cuts of its faces together."]}}